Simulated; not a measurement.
{"film": "amorphous In–Ga–Zn oxide (In:Ga:Zn = 3:2:1)", "defect": "one added H", "method": "Plane-wave PAW DFT in VASP 6.6.1, with the potentials In_d, Ga_d_GW, Zn, O and H, at 450 eV, in a periodic amorphous cell of about 72 metal atoms, made self-consistent at the one k-point (¼, ¼, ¼). Each run begins with a rough one in PBEsol, which in a charged cell gives a BRMIX warning, as it starts from neutral atoms. Every run is a single point at a structure that r²SCAN relaxed in our DFT code, in a cell that a learned potential had quenched. A defect's structure is a minimum from a search about one site. It needn't be the lowest there, nor its charge the stable one. The cell has one defect for about 100 O, and a uniform background cancels any charge. Its O are matched to the perfect film's by the least movement, which also names any vacant site, and a distance from the defect is from the nearest of that site and its H. r²SCAN and LAK are meta-GGAs, and HSE06 is a screened hybrid. A shift is a core electron's binding energy, as XPS sees it, less its element's mean in the perfect cell. An initial-state shift has no hole, and is that of the depth of r²SCAN's 1s level, for the metals too. A shift with the hole comes from the cost in total energy of taking an electron from one atom's O 1s, In 3d, Ga 2p or Zn 2p shell and out of the cell, while the valence electrons relax, without spin, and the atoms and the other core electrons are held. That cost less the 1s level's depth is set against its mean over eight O, or two atoms of that metal, drawn at random from the perfect cell, and the difference is added to the initial-state shift. A defect's cell is aligned with the perfect one on the levels of the half of the atoms that lie furthest from the defect. The atoms described are any hydroxyl's O, the nearest metal to any H on metal and, where electrons are trapped, the nearby metal or pair of metals whose spheres gain most s electrons in r²SCAN. Beside an H, those must also match the metals that hold the electrons in our DFT code. If that leaves no O or no metal, the most changed one is added, which is that within 4 Å whose 1s level the defect moves most, up or down. In, Ga and Zn count as bonded to O within 2.65, 2.35 and 2.5 Å, and to H within 2.45, 2.2 and 2.25, and H to O within 1.3.", "film's_making": "The film is modelled by 8 cubic, periodic and stoichiometric cells of 174 atoms, with no surface and no hydrogen of their own. A learned potential cooled each from a melt, at 10 K/ps from 1,900 to 700 K, at no pressure. r²SCAN relaxed the cells to zero pressure, though a cube keeps a shear stress of about 1 GPa, and aged them: it put a vacancy (neutral, and +2) or a proton at each O, or a hydride beside each metal atom, relaxed, undid that and relaxed again, and kept any form that was over 0.04 eV lower with no O–O or metal–metal bond. A wider search can still find lower ones. A sputtered or ALD film isn't made so, and its structure may differ.", "known_errors": "An initial-state shift can have the wrong sign beside a defect: in our first 450 or so defects, r²SCAN's hole added 0.4 to 1.0 eV at a hydroxyl, and took 0.3 to 1.0 eV from a metal with trapped electrons, 0.2 ± 0.1 from a hydride's metal and 0.1 ± 0.2 from an O beside a vacancy. Beside a charged defect that was alone, with no free carriers, the shifts would be roughly 0.2 eV higher for each positive charge and lower for each negative one, which can be 100% of them, and that isn't added. The few drawn atoms leave the zero of the shifts with a hole unsure by about 0.04 eV, or 8% of a shift of 0.5 eV. In five defects' cells, a cutoff of 600 eV or four k-points moved r²SCAN's shifts by at most 0.01 eV, or 2% of their mean size. Between gases, such shifts were within about 5% of those of PySCF with all electrons, though each metal had only two or three gases. No larger cell was tried, and no second code has repeated a film.", "lab_check": "Against hydroxyls' measured O 1s shifts in eight crystalline hydroxides and oxyhydroxides, r²SCAN's were 14% (0.16 eV) off on average, mostly too small, which passes our bar of 25%. LAK's and HSE06's were 12% off. In amorphous InGaZnO₄, ZnGa₂O₄ and ZnAl₂O₄, seven separations of O 1s from a metal's line, less the same in that metal's own oxide, were 92% (0.23 eV) off in r²SCAN, which misses that bar, though the sources themselves scatter by 0.1 to 0.3 eV. The shifts of metal–metal bonds in GaSe and InSe had the right sign and were 33% too small, but are too few for a test. No shift at a vacancy or a hydride was checked.", "series": "XPS shifts: added H atoms in amorphous In–Ga–Zn oxide (In:Ga:Zn = 3:2:1)", "cell": {"name": "cell 7, site 80", "atoms_with_no_defect": "In36 Ga24 Zn12 O102", "side_Å": 13.07, "film's_density_g/cm³": 6.15}, "charge": "−1", "hydrogen_is": "a hydroxyl", "atoms_within_4_Å_of_the_defect_or_described_below,_by_their_numbers_in_this_cell,_xyz_in_Å": "H 174: 0.00 0.00 0.00; O 91: -0.88 0.25 -0.43; O 121: 1.33 -0.29 0.84; Ga 38: -2.19 -1.00 0.34; O 163: -1.37 -0.61 2.08; In 15: -0.91 2.46 -0.67; Ga 46: 2.28 1.43 0.75; O 80: 1.28 2.61 -0.36; O 85: 2.70 0.37 -1.12; Ga 50: 2.66 -1.33 -0.23; Ga 39: 1.24 -1.48 2.29; In 6: -1.63 -0.03 -2.65; O 164: -0.32 1.71 -2.67; O 108: 1.68 -2.40 -1.33; O 156: -2.39 -1.66 -1.56; In 23: -1.86 1.34 2.53; O 137: -1.23 2.90 1.33; In 5: 1.96 1.73 -2.49; O 111: -2.15 -2.80 0.81; O 90: -3.64 0.15 0.68; O 145: -2.95 1.47 -1.81; Zn 60: 0.72 -2.37 -3.01; O 151: 2.82 -2.23 1.55; O 141: 0.15 -2.83 2.77; In 4: 1.51 1.72 3.29", "about_this_form": ["Its H is bonded as at charge +1, and metals nearby trap the two further electrons. Except in Ga-rich films with no In, such forms nearly always lie over their site's form at +1 in HSE06, even with the Fermi level at the conduction edge."], "atoms": [{"line": "O 1s of atom 91", "is": "a hydroxyl's O", "neighbours_(and_how_many_O_each_metal_has)": "Ga at 1.97 Å (5 O), In at 2.22 Å (6 O), In at 2.36 Å (6 O); H at 1.007 Å", "from_the_defect_Å": 1.01, "in_the_perfect_film": "Ga at 1.85 Å (5 O), In at 2.11 Å (6 O), In at 2.20 Å (6 O)", "moved_from_there_Å": 0.18, "initial-state_shift_in_r²SCAN_eV": 0.42, "of_which_the_change_from_the_perfect_film_eV": 1.34, "shift_with_the_hole_eV": {"r²SCAN": 1.02, "LAK": 1.13, "HSE06": 1.02}}, {"line": "In 3d of atom 4", "is": "a metal with a share of the trapped electrons", "neighbours": "O at 2.15, 2.24 and 2.32 Å; nearest metal Ga at 2.67 Å", "from_the_defect_Å": 4.01, "in_the_perfect_film": "O at 2.04, 2.11, 2.26, 2.31, 2.36 and 2.44 Å; nearest metal In at 2.94 Å", "moved_from_there_Å": 0.48, "s_electrons_gained_in_r²SCAN": 0.26, "initial-state_shift_in_r²SCAN_eV": 0.18, "of_which_the_change_from_the_perfect_film_eV": -0.21, "shift_with_the_hole_eV": {"r²SCAN": -0.32, "LAK": -0.31, "HSE06": -0.39}}], "other_atoms_within_4_Å": {"columns": "the atom (and its neighbours), its distance from the defect in Å, its initial-state shift in r²SCAN, and the change in that from the perfect film, in eV", "rows": ["O 121 (Ga3, was InGa2) 1.60 -0.07 -0.03", "Ga 38 (5 O) 2.43 -0.31 0.12", "O 163 (In2Ga, was In2Ga2) 2.57 -0.73 -0.54", "In 15 (6 O) 2.71 0.41 0.28", "Ga 46 (4 O) 2.79 0.27 0.14", "O 80 (In2Ga2) 2.93 0.36 0.02", "O 85 (In2Ga2) 2.94 -0.41 -0.77", "Ga 50 (5 O, was 4 O) 2.98 0.04 -0.23", "Ga 39 (4 O, was 5 O) 3.00 -0.23 0.01", "In 6 (6 O) 3.11 -0.40 0.42", "O 164 (In3Ga) 3.19 -0.02 0.18", "O 108 (InGaZn) 3.22 -0.05 -0.15", "O 156 (In3Ga) 3.30 -0.37 0.26", "In 23 (5 O, was 6 O) 3.41 -0.10 -0.07", "O 137 (In3) 3.42 -0.20 0.02", "In 5 (6 O) 3.61 -0.04 -0.10", "O 111 (In2Ga) 3.62 -0.79 -0.03", "O 90 (InGaZn, was In2GaZn) 3.71 -0.10 -0.22", "O 145 (In2GaZn) 3.76 0.21 0.20", "Zn 60 (4 O) 3.90 0.18 0.06", "O 151 (InGa2) 3.91 -0.17 -0.24", "O 141 (In2Ga) 3.96 -0.41 0.40"]}, "initial-state_shifts_in_r²SCAN_of_the_cell's_101_O_other_than_a_hydroxyl's": {"mean_change_from_the_perfect_film_of_the_13_within_4_Å_eV": -0.07, "greatest_eV": {"here": 0.75, "at_the_same_sites_in_the_perfect_film": 0.69}, "number_over_+0.8_eV": {"here": 0, "at_the_same_sites_in_the_perfect_film": 0}}, "rough_addition_to_the_shifts_beside_the_defect_if_it_were_alone,_with_no_background_or_free_carriers,_as_a_point_charge_in_the_film's_calculated_static_permittivity_eV": -0.19, "mean_seconds_for_one_hole_on_16_vCPUs,_with_the_last_two_starting_from_r²SCAN's_orbitals": {"the start in PBEsol": 317, "r²SCAN": 428, "LAK": 642, "HSE06": 3506}, "run_times": ["r²SCAN ground state, with core levels and field gradients, in VASP, 2 runs (174 to 175 atoms): 499 to 1,096 s each on 16 vCPUs (AMD EPYC, Intel Xeon).", "single points with a core hole in r²SCAN, then LAK, then HSE06, in VASP, 2 runs (175 atoms): 4,851 to 4,938 s each on 16 vCPUs (AMD EPYC).", "LAK ground state, with core levels and field gradients, in VASP (175 atoms): 698 s on 16 vCPUs (Intel Xeon).", "HSE06 ground state, with core levels and field gradients, in VASP (175 atoms): 3,313 s on 16 vCPUs (AMD EPYC)."]}